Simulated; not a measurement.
{"formula": "BaSrRh4Sn2", "space_group": "P-6m2", "property": "Bader charges", "method": {"name": "r²SCAN, with Bader's analysis of the density", "program": "our DFT code", "known_error": "In our tests on over 100 crystals, our DFT code's and VASP's mean charges of an element differed by 0.01 e in the median, and by about 0.3 e at most, in perchlorates, where our DFT code's match a calculation with all the electrons."}, "notes": ["A Bader charge is not an oxidation state: in a salt it's usually smaller, and in an alloy it also counts how the atoms share the space.", "Our own script averages the atoms' charges, and gives any maximum of the density on a bond between two like atoms of a non-metal or metalloid to those atoms.", "Electrons between the atoms, as in an electride, count as an atom's unless the density has a maximum there.", "The values leave out spin–orbit coupling."], "values": {"mean_charges_e": {"Ba": 1.27, "Sr": 1.41, "Rh": -0.76, "Sn": 0.18}, "mean_basin_volumes_Å3": {"Ba": 28.9, "Sr": 20.5, "Rh": 23.7, "Sn": 25.4}}, "structure": {"cell": {"a": 4.551, "c": 10.875}, "sites": [["Ba", "1a", 0, 0, 0], ["Sr", "1d", "1/3", "2/3", 0.5], ["Rh", "2g", 0, 0, 0.2938], ["Rh", "2h", "1/3", "2/3", 0.2212], ["Sn", "2i", "2/3", "1/3", 0.2587]], "relaxed_in": "r²SCAN", "starting_structure": "a calculated one from the Open Quantum Materials Database"}, "ground_state": {"method": "r²SCAN", "program": "our DFT code", "energy_above_hull_meV_per_atom": 53, "magnetic_order": "none"}, "run_times": {"this_property": ["Our DFT code, r²SCAN single point with Bader charges (8 atoms, 605 k-points): 25 s on 4 vCPUs (AMD EPYC)."]}}